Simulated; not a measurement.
{"formula": "ZnGa5O8", "space_group": "F-43m", "property": "relaxed structure and formation energy", "method": {"name": "r²SCAN", "program": "dft", "known_error": "On oxides and halides in our tests, it missed measured formation enthalpies by 0.07 eV per atom and volumes by 1% on average. Its competing phases and elements may have used any of our builds. Put on one zero, their energies agreed within 0.13 meV per atom in nine of ten, but about one magnetic run in fifty ended in another state."}, "notes": ["A learned potential took the relaxation's first steps, and DFT finished it. No distortion of lower symmetry was looked for, except any that an order of spins or orbitals brings, so the crystal may be unstable against one.", "The hull is built from a list of measured and predicted phases of these elements, in the same method. Most of those were relaxed by a learned potential and then loosely by DFT, which in a few left the potential's cell as it was.", "The states at the Fermi level are averaged over about 0.1 eV.", "A label such as Ga1 counts that element's sites, in the structure's order.", "The formation energy is relative to hcp Zn, α-Ga and O₂ molecules.", "Our list of phases has no other structure of this formula, so none was compared."], "values": {"formation_energy_eV_per_atom": -1.902, "energy_above_hull_meV_per_atom": 103, "cohesive_energy_eV_per_atom": 4.64, "band_gap_eV": 0.0, "states_at_fermi_level_per_eV_per_atom": 0.08, "unenhanced_sommerfeld_coefficient_mJ_per_K2_per_mol_of_atoms": 0.19, "density_g_per_cm3": 6.06, "volume_Å3_per_atom": 10.6, "magnetic_order": "none", "dimensions_of_bonding": 3, "is_polar": false, "nearest_neighbours_Å": {"Ga–O": 1.97, "Zn–O": 1.99}, "neighbours": {"Zn": "4 O at 1.99 Å [ZnO₄ tetrahedron]", "Ga1": "4 O at 1.97 Å [GaO₄ tetrahedron]", "Ga2": "6 O (3 at 2.00 and 3 at 2.03 Å) [GaO₆ octahedron, angles 84 to 95°]", "O1": "4 Ga (1 at 1.97 and 3 at 2.03 Å)", "O2": "1 Zn at 1.99 Å and 3 Ga at 2.00 Å"}, "shortest_distances_of_other_pairs_Å": {"Ga–Ga": 2.94, "Zn–Ga": 3.48}, "lowest_mixture_of_other_formulas": [{"formula": "ZnGa2O4", "space_group": "Fd-3m", "share_of_atoms": 0.5, "formation_energy_eV_per_atom": -2.012, "structure_is_from": "the Materials Project"}, {"formula": "Ga2O3", "space_group": "C2/m", "share_of_atoms": 0.357, "formation_energy_eV_per_atom": -2.087, "structure_is_from": "the Materials Project"}, {"formula": "GaO", "space_group": "Pbca", "share_of_atoms": 0.143, "formation_energy_eV_per_atom": -1.769, "structure_is_from": "our own calculations"}], "energy_above_that_mixture_meV_per_atom": 103}, "structure": {"cell": {"a": 8.405}, "sites": [["Zn", "4a", 0, 0, 0], ["Ga", "4c", 0.25, 0.25, 0.25], ["Ga", "16e", 0.6262, 0.6262, 0.6262], ["O", "16e", 0.3855, 0.3855, 0.3855], ["O", "16e", 0.8631, 0.8631, 0.8631]], "relaxed_in": "r²SCAN", "before_relaxation": {"source": "a calculated one from the Alexandria database", "space_group": "F-43m", "cell": {"a": 8.532}, "sites": [["Zn", "4a", 0, 0, 0], ["Ga", "4c", 0.25, 0.25, 0.25], ["Ga", "16e", 0.6262, 0.6262, 0.6262], ["O", "16e", 0.3856, 0.3856, 0.3856], ["O", "16e", 0.863, 0.863, 0.863]]}}, "notes_on_the_results": {"notes": ["Through its 4 O, Zn shares corners with 12 Ga. Through its 4 O, Ga1 shares corners with 12 Ga (Ga–O–Ga 121°). Through its 6 O, Ga2 shares edges with 6 Ga, and corners with 3 Zn and 3 Ga (Ga–O–Ga 121°).", "No lower state came from starting with parallel spins."]}, "run_times": {"relaxation_and_ground_state": ["The learned potential PET-MAD, first guess at the structure, which DFT may not use (14 atoms): 17 s on 4 vCPUs (AMD EPYC).", "r²SCAN single point, 5 runs (14 atoms): from 5 s (5×5×5 k-mesh, light settings) to 21 s (9×9×9 k-mesh) on 4 vCPUs (AMD EPYC), summing to 59 s.", "r²SCAN relaxation (14 atoms, 7×7×7 k-mesh, 5 steps): 10 s on 16 vCPUs (AMD EPYC).", "r²SCAN single point with band energies (14 atoms, 7×7×7 k-mesh, bands at 68 k-points): 28 s on 4 vCPUs (AMD EPYC).", "Together these used 9.6 vCPU-minutes."]}}